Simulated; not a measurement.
{"formula": "Si", "space_group": "Fd-3m", "property": "the optical frequencies, with the atoms that move in each", "method": {"name": "lattice dynamics at Γ, starting from the crystal as relaxed in B3LYP", "program": "our DFT code", "run_in": "B3LYP", "as_run": ["Our DFT code calculated the vibrations at Γ by perturbation theory in B3LYP, for the relaxed crystal."], "in_general": "The harmonic frequencies at the zone centre of the primitive cell are calculated in the ground state's own method and magnetic order, for a metal or an insulator. They leave out the longitudinal shift, anharmonicity and the rest of the zone, so they can't show that a crystal is stable. Against 15 or more crystals' measurements, r²SCAN's and HSE06's highest frequency was typically 2 or 3% off, more if soft. Our DFT code gives the force constants, or VASP the forces on displaced atoms, from which our own scripts take them. The scripts impose the crystal's symmetry and the acoustic sum rule, and find the modes."}, "notes": ["Our DFT code calculated the vibrations at Γ by perturbation theory in B3LYP, for the relaxed crystal."], "structure": {"origin_choice": 2, "cell": {"a": 5.486}, "sites": [["Si", "8a", 0.125, 0.125, 0.125]], "relaxed_in": "B3LYP", "starting_structure": "a measured one from the Crystallography Open Database"}, "values": {"lowest_optical_vibration_at_Γ_in_cm⁻¹": 518, "highest_vibration_at_Γ_without_the_longitudinal_shift_in_cm⁻¹": 518}, "notes_on_the_results": {"notes": ["Optical vibrations at Γ in cm⁻¹: 518 (×3).", "The root mean square of all the frequencies at Γ, with the three acoustic ones as zero, is 366 cm⁻¹."]}, "run_times": {"this_calculation": ["Our DFT code, B3LYP DFPT Γ-point phonons with their ground state (2 atoms, 7×7×7 k-mesh): 11 s on 16 vCPUs (Intel Xeon)."]}}